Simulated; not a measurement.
{"formula": "Hf3ZrMn8", "space_group": "R3m", "property": "electric field gradients and quadrupole couplings", "method": {"name": "r²SCAN", "program": "dft", "known_error": "In our tests on 74 crystals, none a known magnet or with a U, 83 quadrupole couplings lay typically 10% from the measured ones, but small ones can be far off, and in four salts with nearly degenerate d orbitals Fe's Mössbauer splittings were mostly 1.6 to 3 times too large."}, "notes": ["The gradients are for atoms at rest. Vzz is the tensor's principal value of largest size. A coupling is the size of eQVzz/h, for the isotope's tabulated quadrupole moment Q (Stone, IAEA, INDC(NDS)-0833, 2021). A site's number counts its element's sites in the structure's order.", "Spin–orbit coupling is left out, which can move the gradients at and beside Hf. In our tests it moved some heavy elements' by next to nothing, and Bi's in Bi₂Se₃ by over half.", "The remaining notes are on the crystal's structure and ground state.", "A non-collinear magnetic order, of which none was calculated, may be lower.", "r²SCAN can give a metal moments that are too large, or that the real one lacks, and can choose the wrong order.", "r²SCAN's large moments on Mn made several metals' volumes over 5% too large in our tests."], "caution": "Some of these results are doubtful; see the notes after them.", "values": {"sites": {"Hf1": {"Vzz_1e21_V_per_m2": 3.16, "asymmetry": 0.74, "isotope": "177Hf", "quadrupole_coupling_size_MHz": 257, "highest_NQR_line_MHz": 51.9}, "Hf2": {"Vzz_1e21_V_per_m2": 3.32, "asymmetry": 0.78, "isotope": "177Hf", "quadrupole_coupling_size_MHz": 271, "highest_NQR_line_MHz": 54.3}, "Hf3": {"Vzz_1e21_V_per_m2": 3.39, "asymmetry": 0.82, "isotope": "177Hf", "quadrupole_coupling_size_MHz": 276, "highest_NQR_line_MHz": 54.9}, "Zr": {"Vzz_1e21_V_per_m2": 1.45, "asymmetry": 0.73, "isotope": "91Zr", "quadrupole_coupling_size_MHz": 6.17, "highest_NQR_line_MHz": 1.71}, "Mn1": {"Vzz_1e21_V_per_m2": 1.08, "asymmetry": 0.44, "Vzz_axis": "at 83° to its shortest bond (to Mn)", "isotope": "55Mn", "quadrupole_coupling_size_MHz": 8.64, "highest_NQR_line_MHz": 2.5}, "Mn2": {"Vzz_1e21_V_per_m2": 1.09, "asymmetry": 0.34, "Vzz_axis": "at 84° to its shortest bond (to Mn)", "isotope": "55Mn", "quadrupole_coupling_size_MHz": 8.72, "highest_NQR_line_MHz": 2.56}, "Mn3": {"Vzz_1e21_V_per_m2": 1.31, "asymmetry": 0.82, "isotope": "55Mn", "quadrupole_coupling_size_MHz": 10.4, "highest_NQR_line_MHz": 2.84}, "Mn4": {"Vzz_1e21_V_per_m2": 1.25, "asymmetry": 0.71, "isotope": "55Mn", "quadrupole_coupling_size_MHz": 10.0, "highest_NQR_line_MHz": 2.77}}}, "structure": {"cell": {"a": 5.139, "c": 25.083}, "sites": [["Hf", "3a", 0, 0, 0], ["Hf", "3a", 0, 0, 0.1234], ["Hf", "3a", 0, 0, 0.4993], ["Zr", "3a", 0, 0, 0.6233], ["Mn", "3a", 0, 0, 0.3117], ["Mn", "3a", 0, 0, 0.8115], ["Mn", "9b", 0.1664, 0.8336, 0.3952], ["Mn", "9b", 0.1667, 0.8333, 0.8944]], "relaxed_in": "r²SCAN", "starting_structure": "a calculated one from the Alexandria database"}, "ground_state": {"method": "r²SCAN", "program": "dft", "energy_above_hull_meV_per_atom": 37, "magnetic_order": "ferrimagnetic", "kind_of_order_is_decided_in_this_method": false}, "notes_on_the_results": {"notes": ["By Löwdin's projections, Mn2's d orbitals hold 5.68 electrons, and dxy + dx²−y² − (dxz + dyz)/2 − dz² is +0.04, with z along the axis of Vzz; Mn3's d orbitals hold 5.68 electrons, and dxy + dx²−y² − (dxz + dyz)/2 − dz² is +0.03, with z along the axis of Vzz; Mn4's d orbitals hold 5.68 electrons, and dxy + dx²−y² − (dxz + dyz)/2 − dz² is +0.04, with z along the axis of Vzz. These counts move charge from anions to cations, so they compare only between sites with like neighbours, and to about 0.03 electron. A positive imbalance makes Vzz more positive, but uneven p orbitals, which aren't counted, often outweigh it.", "At Hf1, Hf2, Hf3 and Zr, a coarser mesh of k-points may change the gradient by up to a quarter, or by 0.04 × 10²¹ V/m² where it is small.", "The gradients are those of the magnetic state, whose order, uneven filling of the orbitals or slight distortion can give a site a gradient or an asymmetry that the structure's symmetry forbids. Where it makes a site's atoms differ, the largest is given. Vzz runs from −0.98 to +1.31 at Mn3 and from −0.96 to +1.25 at Mn4. An NQR line leaves out the hyperfine field of that order, which would split it.", "Where the asymmetry is near 1, Vzz's sign and axis say little.", "The remaining notes are on the crystal's structure and ground state.", "The magnetic order is undecided, since the lowest states are too close to rank with confidence.", "In its magnetic order, a distortion strains the crystal by up to 1.0% and shifts atoms by up to 0.08 Å, which is averaged out in the structure that is given."]}, "run_times": {"this_property": ["r²SCAN single point with electric field gradients, 2 runs (12 atoms, spin-polarised): 4.5 min (500 k-points) and 8.3 min (1,092 k-points) on 16 vCPUs (AMD EPYC).", "r²SCAN single point (12 atoms, 500 k-points, spin-polarised): 4.6 min on 16 vCPUs (AMD EPYC).", "Together these used 4.7 vCPU-hours."]}}